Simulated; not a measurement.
{"formula": "Fe3Ni12Si", "space_group": "P4/mmm", "property": "Bader charges", "method": {"name": "r²SCAN, with Bader's analysis of the density", "program": "our DFT code", "known_error": "In our tests on over 100 crystals, our DFT code's and VASP's mean charges of an element differed by 0.01 e in the median, and by about 0.3 e at most, in perchlorates, where our DFT code's match a calculation with all the electrons."}, "notes": ["A Bader charge is not an oxidation state: in a salt it's usually smaller, and in an alloy it also counts how the atoms share the space.", "Our own script averages the atoms' charges, and gives any maximum of the density on a bond between two like atoms of a non-metal or metalloid to those atoms.", "Electrons between the atoms, as in an electride, count as an atom's unless the density has a maximum there.", "The remaining notes are on the crystal's structure and ground state.", "r²SCAN puts the magnetic metals Cr, Fe and Co too low in energy beside many of their compounds, so one that has been made can seem unstable, most of all where that element is among its competing phases.", "r²SCAN can give a metal moments that are too large, or that the real one lacks, and can choose the wrong order."], "caution": "The crystal's structure or ground state is in some doubt; see the notes after the results.", "structure": {"cell": {"a": 3.505, "c": 13.997}, "sites": [["Fe", "1a", 0, 0, 0], ["Fe", "2g", 0, 0, 0.2513], ["Ni", "1c", 0.5, 0.5, 0], ["Ni", "1d", 0.5, 0.5, 0.5], ["Ni", "2h", 0.5, 0.5, 0.252], ["Ni", "4i", 0, 0.5, 0.1259], ["Ni", "4i", 0, 0.5, 0.3776], ["Si", "1b", 0, 0, 0.5]], "relaxed_in": "r²SCAN", "starting_structure": "a calculated one from the Alexandria database"}, "values": {"mean_charges_e": {"Fe": 0.53, "Ni": -0.17, "Si": 0.39}, "mean_basin_volumes_Å3": {"Fe": 10.1, "Ni": 10.9, "Si": 11.0}}, "ground_state": {"method": "r²SCAN", "program": "our DFT code", "energy_above_hull_meV_per_atom": 11, "magnetic_order": "ferromagnetic", "kind_of_order_is_decided_in_this_method": false}, "notes_on_the_results": {"notes": ["The remaining notes are on the crystal's structure and ground state.", "The magnetic order is undecided, since the lowest states are too close to rank with confidence."]}, "run_times": {"this_property": ["Our DFT code, r²SCAN single point with Bader charges (16 atoms, 1,568 k-points, spin-polarised): 4.0 min on 16 vCPUs (Intel Xeon)."]}}